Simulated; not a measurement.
{"property": "capture of carriers at a defect's level", "host": "wurtzite AlN", "formula": "AlN", "space_group": "P6_3mc", "defect": "Ga on a site of Al next to an interstitial H", "symbol": "Ga_Al–H_i", "level": "(+1/0)", "method": "Every value is calculated by DFT, and not measured, in our plane-wave PAW DFT code. Each is under its method's name: the screened hybrid HSE06; DD-r²SCAN, which is r²SCAN with a share of 1/ε∞ = 0.236 of unscreened exact exchange; the middle-range hybrid HISS; or plain r²SCAN, whose gap is too narrow. The cell has 160 sites, on r²SCAN's lattice, with one mean-value k-point and smooth cutoffs centred on 480 eV (HSE06 and HISS) and 510 eV (DD-r²SCAN and r²SCAN). Each charge's start came from a search of many sites, shapes and spins in r²SCAN and HSE06, on an earlier build. HSE06 relaxed those starts. To find two states that a downhill path joins, one charge's structure is then given the other charge and relaxed. Each method relaxed both states at those spins, and followed each along the line through the minima, with closed shells kept unpolarised. Lower electronic states were searched for at both minima's structures, and not at the other points. The points take a looser SCF tolerance than the default, which moved a test's energy by under 0.2 meV. Where the carrier leaves its orbital on the defect, the difference of the two curves is extended as a straight line. Levels have Kumagai and Oba's correction (Phys. Rev. B 89, 195205), and count from that method's own band edges. The ions beyond the cell are added, as a second vibration that a point charge displaces, to the relaxation energies, Huang–Rhys factors, light, barriers and cross-sections. Cross-sections follow Alkauskas, Yan and Van de Walle (Phys. Rev. B 90, 075202), on each method's anharmonic curves. All take HSE06's electron–phonon coupling with the bands within 26 meV of the edge, uncorrected for the cell's charge, and a point charge's Sommerfeld factor at HSE06's harmonic mean mass. That analysis is by our own code. There is no spin–orbit coupling, dispersion term, vibrational entropy or narrowing of the gap by vibrations.", "lab_check": {"result": "This kind missed most of the marks that were set before it was compared with measurements. Only its levels passed. The figures are HSE06's, mostly for Si, Ge and GaN, and no gate oxide or silicon nitride was checked.", "levels": "Passed in HSE06 and DD-r²SCAN, and missed in the other two. 55 of 57 were found, and missed by 0.13 eV on average (10% of the gap), and by up to 0.67. DD-r²SCAN's missed by 0.13, HISS's by 0.18 and r²SCAN's by 0.28. Differences within a host missed by 0.14 eV, which is 90% of their mean size, though those over 0.2 eV had the right sign in 93% of pairs. The only three in oxides (Ga₂O₃ and ZnO) were all about 0.4 eV too shallow (34 to 71% of their depth). HSE06's gaps of GaN and AlN are 8% too narrow, and the other hybrids' 5 to 16% too wide. Oxides' gaps may be further off.", "relaxation_energies": "Missed. 20 were too large by 0.17 eV on average (53% of the measured mean), as an offset and not a factor, and the other hybrids' were larger still. In GaN about 0.07 eV of that comes from how the measured ones are defined. Changes within a host were good to 28%, and those over 0.1 eV had the right sign in 96% of pairs. Ten phonon energies were 37% too low, largely as they leave out the ions beyond the cell.", "light": "Missed. All 16 energies were too low, by 0.45 eV on average (17%; DD-r²SCAN's missed by 12% and HISS's by 11%) and by up to 1.3 in ZnO, though changes over 0.2 eV within a host all had the right sign. Ten widths in GaN were within 11% on average, but their order was unreliable.", "cross_sections": "Missed badly. 30 of 44 got a value. The 16 that release under three times their relaxation energy were off by a median factor of 10, and by up to 10⁵. The other 14 were off by a median factor of about 6,000, and by up to 10¹⁰ or more, nearly all too low, as were all 7 at attractive centres.", "barriers": "Missed. The cross-sections' own had a value for only 11, which missed by 0.02 eV on average, or as much as their size. Of the 16 classical barriers on the curves, 8 were under 0.1 eV, and the rest were 0.12 to 2.3 eV. So a high barrier or a small cross-section here doesn't show that the real capture is slow."}, "known_error": "A random sample, of 69 levels of 25 defects, was repeated in HSE06 in a cell about twice as large, at one k-point. In gaps over 2 eV the levels moved by 0.3% of the gap on average, the relaxation energies by 1.5% of their mean and the barriers by 5% of theirs. In narrower gaps those were 1.3%, 7% and 27%, the last mostly in a few cases. Cross-sections typically moved under twofold, but at worst by over 10⁵ (in Ge). By the later, fuller set of those repeats, about one in nine distances between the minima, and one in seven Huang–Rhys factors, moved by 10% or more. Searching 26 crossings in all coordinates changed their barriers by about 20% of their mean, and lowered 5 by over 0.1 eV. In a small cell, VASP's HSE06 repeated 172 sums of the two relaxation energies to 0.3% of their mean in the wider gaps, and to 0.5% in the narrower. In one more it ended in another electronic state, and was 55% higher. A barrier that rests on an extended curve is rough. Searching 61 defects again, with three times the random moves, found a lower state at 7 of their 183 stable charges (4%).", "definitions": "Q is the mass-weighted distance along the straight line from the higher charge's minimum (x = 0) to the lower's (x = 1). A charge's relaxation energy is its energy at the other's structure above its own minimum. Its phonon energy is from the cell's curvature along Q about that minimum, and its Huang–Rhys factor counts the phonons in its relaxation. A barrier on the curves is the least classical energy at which the two states meet, with the carrier at its band's edge. Tunnelling or a crossing off the line can make a real activation energy far lower, and a repulsive centre's field adds to it. Marcus's is (released − λ)²/4λ, for the mean relaxation energy λ, where the two are within twofold. A capture is inverted if it releases more than the final charge's relaxation energy. Light's energies are vertical ones, between the level and that band's edge. They're given where they lie in the gap and both charges keep the carrier on the defect, and don't show that it glows. A width is at half height, for a Gaussian. It takes one vibration along the line for all those in the cell, and so is narrower than they would give wherever soft and stiff ones both take part. A cross-section is for direct capture by many phonons alone, into one final structure, and is the coefficient over √(3kT/m), with the density-of-states mass. It leaves out capture through excited or hydrogen-like states, other vibrations, Auger capture and light, so a real one can be far larger. The carrier is taken to be in its band, though many oxides trap holes by themselves. A host's atom between the sites, with an empty site beside it, has sometimes just swung aside by about 1 Å, with its bonds whole. A small v is a vacancy.", "notes_with_values_in_HSE06_unless_they_name_another_method": ["Some of these results are doubtful; see the notes after them."], "band_gap_eV": {"HSE06": 5.59, "DD-r²SCAN": 6.65, "HISS": 6.62, "r²SCAN": 4.91}, "level_above_valence_band_eV": {"HSE06": 5.08, "DD-r²SCAN": 5.57, "HISS": 5.68, "r²SCAN": 4.42}, "distance_between_the_minima_u½Å": {"HSE06": 2.68, "DD-r²SCAN": 2.66, "HISS": 2.67, "r²SCAN": 2.63}, "longest_move_of_an_atom_Å": {"HSE06": 0.37, "DD-r²SCAN": 0.37, "HISS": 0.37, "r²SCAN": 0.36}, "part_of_each_relaxation_energy_from_ions_beyond_the_cell_eV": 0.2, "states": [{"charge": 1, "net_spin_μB": 0, "structure_in_HSE06": "One H lies between the sites, with 1 N at 1.01 Å. One Ga lies on a 4-fold site of Al, with 4 N at 1.92 to 1.94 Å and 1 H at 2.41 Å. Those two atoms are 2.41 Å apart. Of the host's other atoms, these have drawn together: N–Al from 3.08 to 2.09 Å. Of the host's other atoms, these have drawn apart: Al–N from 1.90 to 2.97 Å.", "relaxation_energy_eV": {"HSE06": 1.67, "DD-r²SCAN": 1.87, "HISS": 1.87, "r²SCAN": 1.74}, "phonon_energy_meV": {"HSE06": 48, "DD-r²SCAN": 52, "HISS": 51, "r²SCAN": 51}, "Huang_Rhys_factor": {"HSE06": 33.0, "DD-r²SCAN": 34.0, "HISS": 34.0, "r²SCAN": 32.0}}, {"charge": 0, "net_spin_μB": 1, "structure_in_HSE06": "One H lies between the sites, with 1 N at 1.15 Å. One Ga lies on a 4-fold site of Al, with 4 N at 1.91 to 1.94 Å and 1 H at 2.32 Å. Those two atoms are 2.32 Å apart. Of the host's other atoms, these have drawn apart: Al–N from 1.90 to 2.91 Å.", "relaxation_is_a_rough_one_from_an_extended_curve_in": "HSE06, DD-r²SCAN, HISS and r²SCAN", "relaxation_energy_eV": {"HSE06": 1.33, "DD-r²SCAN": 1.36, "HISS": 1.4, "r²SCAN": 1.31}, "phonon_energy_meV": {"HSE06": 38, "DD-r²SCAN": 40, "HISS": 41, "r²SCAN": 38}, "Huang_Rhys_factor": {"HSE06": 31.0, "DD-r²SCAN": 31.0, "HISS": 31.0, "r²SCAN": 31.0}}], "electron_capture": {"reaction": "Ga_Al–H_i(+1) + e⁻ → Ga_Al–H_i(0)", "centre": "attractive", "energy_released_eV": {"HSE06": 0.52, "DD-r²SCAN": 1.08, "HISS": 0.94, "r²SCAN": 0.49}, "barrier_rests_on_an_extended_curve_in": "HSE06, DD-r²SCAN, HISS and r²SCAN", "barrier_on_the_curves_eV": {"DD-r²SCAN": 0.02, "HISS": 0.05}, "Marcus's_barrier_eV": {"HSE06": 0.16, "DD-r²SCAN": 0.04, "HISS": 0.07, "r²SCAN": 0.18}, "absorbed_light_that_frees_the_carrier_eV": {"HSE06": 2.19, "DD-r²SCAN": 2.94, "HISS": 2.81, "r²SCAN": 2.23}, "doubts_on_the_cross_section": "A value over 1.4e-13 cm² passes what s-wave scattering allows at 300 K, so it only shows that the capture is very fast.", "direct_multiphonon_cross_section_at_300_K_cm²": {"HSE06": 1.5e-14, "DD-r²SCAN": 1.4e-12, "HISS": 4.9e-13, "r²SCAN": 1e-14}, "its_range_among_the_hybrids_in_decades": 2.0, "in_HSE06": {"coupling_eV_per_u½Å": 0.18, "coupling_taken_at": "Ga_Al–H_i(0)", "Sommerfeld_factor_at_300_K": 11.0, "coefficient_at_300_K_cm³_per_s": 3.1e-07, "cross_section_cm²": {"150 K": 5.1e-15, "450 K": 2.9e-14}, "its_activation_energy_near_300_K_eV": 0.05}}, "hole_capture": {"reaction": "Ga_Al–H_i(0) + h⁺ → Ga_Al–H_i(+1)", "centre": "neutral", "energy_released_eV": {"HSE06": 5.08, "DD-r²SCAN": 5.57, "HISS": 5.68, "r²SCAN": 4.42}, "barrier_on_the_curves_eV": {"DD-r²SCAN": "over 2.5", "HISS": "over 2.5"}, "Marcus's_barrier_eV": {"HSE06": 2.14, "DD-r²SCAN": 2.43, "HISS": "over 2.5", "r²SCAN": 1.37}, "emitted_light_eV": {"HSE06": 3.41, "DD-r²SCAN": 3.71, "HISS": 3.81, "r²SCAN": 2.67}, "its_width_at_0_K_eV": {"HSE06": 0.66, "DD-r²SCAN": 0.7, "HISS": 0.7, "r²SCAN": 0.68}, "doubts_on_the_cross_section": "In HSE06 the capture releases over three times its relaxation energy, where one vibration gives far too little, and other routes usually take over. The coupling along the line is very weak, as it is where symmetry forbids it, so other vibrations, or a band just past the edge, may carry the capture.", "direct_multiphonon_cross_section_at_300_K_cm²": {"HSE06": "under 1e-24", "DD-r²SCAN": "under 1e-24", "HISS": "under 1e-24", "r²SCAN": "under 1e-24"}, "in_HSE06": {"coupling_eV_per_u½Å": 0.0021, "coupling_taken_at": "Ga_Al–H_i(0)", "Sommerfeld_factor_at_300_K": 1.0}}, "agreement_between_methods": {"the_level_lies": {"in the gap's upper half": "HSE06, DD-r²SCAN, HISS and r²SCAN"}, "the_lower_barrier_on_the_curves_is": {"the electron's": "HSE06, DD-r²SCAN, HISS and r²SCAN"}, "the_electron's_capture_is": {"not inverted": "HSE06, DD-r²SCAN, HISS and r²SCAN"}, "the_hole's_capture_is": {"inverted": "HSE06, DD-r²SCAN, HISS and r²SCAN"}, "range_of_λ_among_the_hybrids_as_percent_of_its_mean": 9}, "atoms_in_HSE06": {"orbital_that_takes_the_carrier": "By Löwdin's projections at x = 0.5 and one k-point, which can make like atoms differ, it has 29% on Al1 (mostly p), 19% on N1 (mostly p), 9% on H1 (mostly s) and 5% on N6 (mostly p), and 7% on the half of the atoms that is furthest from the defect.", "bonds_and_near_distances_that_change_most_Å_from_+1_to_0": ["N7–Al1 2.088 → 2.587", "Al6–Al1 2.582 → 2.805", "Al5–Al1 2.586 → 2.808", "Al1–Al4 2.587 → 2.808", "Al1–H1 1.966 → 1.757", "N1–H1 1.005 → 1.154"], "columns": "atom | place at x = 0, in Å from the defect's middle | move to x = 1, in Å | moments at x = 0 and 1, in μB | Bader charges likewise", "nearest_atoms": ["H1 | 0.84 0.50 -0.71 | -0.03 -0.05 0.16 | 0.00 0.13 | 0.24 -0.18", "Ga1 | -0.84 -0.50 0.71 | -0.01 -0.01 0.05 | 0.00 0.01 | 1.69 1.69", "N1 | 0.81 0.45 0.29 | -0.01 -0.01 0.31 | 0.00 0.24 | -1.80 -1.92", "N2 | -2.38 0.44 0.04 | 0.00 -0.01 0.00 | 0.00 0.00 | -2.27 -2.28", "N3 | -0.79 -2.30 0.04 | 0.00 0.01 0.00 | 0.00 0.00 | -2.27 -2.28", "N4 | -0.80 -0.47 2.65 | -0.04 -0.02 0.06 | 0.00 0.01 | -2.28 -2.29", "Al1 | 0.75 0.42 -2.67 | 0.01 0.01 0.37 | 0.00 0.24 | 2.47 2.33", "Al4 | 0.76 2.34 -4.41 | 0.00 -0.06 -0.01 | 0.00 0.01 | 2.48 2.48", "Al5 | 2.42 -0.54 -4.41 | -0.06 0.03 -0.01 | 0.00 0.01 | 2.48 2.48", "Al6 | -0.90 -0.54 -4.41 | 0.06 0.04 0.00 | 0.00 0.01 | 2.48 2.48"]}, "curves_in_HSE06": {"columns": "x | Q in u½Å | the cell's energy in eV above its own minimum, of Ga_Al–H_i(+1) | of Ga_Al–H_i(0). Brackets mark a point that the curve leaves out, as one charge's electrons are changing their state there or before it, and a dash one that wasn't obtained.", "points": ["-0.93 | -2.49 | 2.663 | –", "-0.73 | -1.96 | 1.450 | (2.307)", "-0.51 | -1.38 | 0.641 | (1.505)", "-0.29 | -0.77 | 0.180 | (1.041)", "0.00 | 0.00 | 0.000 | (0.780)", "0.25 | 0.67 | 0.110 | (0.546)", "0.50 | 1.34 | 0.409 | 0.275", "0.75 | 2.01 | 0.867 | 0.074", "1.00 | 2.68 | 1.470 | 0.000", "1.35 | 3.62 | 2.554 | 0.162", "1.67 | 4.47 | 3.785 | 0.615", "1.99 | 5.34 | 5.303 | 1.413", "2.33 | 6.23 | 7.138 | 2.617"]}, "host_crystal": {"primitive_cell_Å": ["3.1071 0.0000 0.0000", "-1.5536 2.6908 0.0000", "0.0000 0.0000 4.9789"], "supercell_matrix": [[-4, 0, 0], [1, -2, 2], [2, 5, 0]], "nearest_image_Å": 12.4, "means_over_directions_in_r²SCAN": {"optical_permittivity": 4.24, "static_permittivity": 8.23, "mean_longitudinal_optical_phonon_meV": 113}, "masses_of_one_band_and_valley_in_HSE06": {"electron": {"density_of_states": 0.3, "harmonic_mean": 0.3}, "hole": {"density_of_states": 1.6, "harmonic_mean": 0.64}}}, "notes_on_the_results": {"notes_with_values_in_HSE06_unless_they_name_another_method": ["This Ga_Al–H_i(0) lies 1.02 eV above the lowest that was found at that charge, and so is metastable. The level between the two charges' lowest states is at 4.05 eV from the valence band's edge.", "Ga_Al–H_i(0) is never the lowest charge (a negative U), by at least 0.85 eV: +1 and -1 are equal at 3.21 eV from the valence band's edge."]}, "run_times": ["HSE06 relaxation and search for lower electronic states in our DFT code, 4 runs (161 atoms): 19 to 25 s each on one H100.", "HSE06 in our DFT code: both charges' relaxations, the points of both curves, and the searches for lower electronic states (161 atoms): 125 s on one H100.", "HSE06 relaxation of the perfect supercell, and band edges in the primitive cell, in our DFT code (160 atoms): 16 s on one H200.", "HSE06 electron–phonon couplings with the band edges in our DFT code (161 atoms): 59 s on one H100.", "DD-r²SCAN in our DFT code: both charges' relaxations, the points of both curves, and the searches for lower electronic states (161 atoms): 191 s on one H100.", "DD-r²SCAN relaxation of the perfect supercell, and band edges in the primitive cell, in our DFT code (160 atoms): 17 s on one H200.", "HISS in our DFT code: both charges' relaxations, the points of both curves, and the searches for lower electronic states (161 atoms): 195 s on one H100.", "HISS relaxation of the perfect supercell, and band edges in the primitive cell, in our DFT code (160 atoms): 34 s on one H200.", "r²SCAN in our DFT code: both charges' relaxations, the points of both curves, and the searches for lower electronic states (161 atoms): 459 s on 32 vCPUs (AMD EPYC 9755).", "r²SCAN relaxation of the perfect supercell, and band edges in the primitive cell, in our DFT code (160 atoms): 12 s on one H200."]}